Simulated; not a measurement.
{"formula": "Na2S2O7", "space_group": "P-1", "property": "surface energy and band edges", "of": {"face": "(0 1 0)", "termination": "O, with O at 0.50 Å and Na at 0.87 Å beneath it as cut"}, "method": {"name": "r²SCAN on a slab, with HSE06 for the band edges that are marked so", "program": "dft", "known_error": "In our tests on ten faces, ionisation energies were on average 0.4 eV off in HSE06 and 0.8 in r²SCAN, and up to 1.1 and 1.7 too low (MgO), and seven faces' affinities 0.3 and 0.4 eV off on average, and up to 0.9 and 1.2; the surface energy is untested."}, "notes": ["The band edges are the crystal's own, and leave out the face's states in the gap.", "The cut parts a slightly buckled plane of atoms, and a face that ends in the whole plane can have very different values.", "The cut breaks 14.5 Na–O (2.33 to 2.72 Å) bonds per nm², for the two new faces together.", "The slab is bare and stoichiometric. A learned potential (PET-OMat) chose its cut and starting positions, from which r²SCAN relaxed it, with its middle held. A reconstruction may have been missed.", "The remaining notes are on the crystal's structure and ground state.", "The gap in r²SCAN is typically 20 to 30% too narrow, by our tests."], "caution": "Some of these results are doubtful; see the notes after them.", "structure": {"cell": {"a": 6.751, "b": 6.818, "c": 6.861, "alpha": 83.57, "beta": 62.97, "gamma": 83.66}, "sites": [["Na", "2i", 0.1184, 0.1655, 0.255], ["Na", "2i", 0.2712, 0.3616, 0.6749], ["S", "2i", 0.2336, 0.6596, 0.2501], ["S", "2i", 0.3581, 0.8587, 0.8134], ["O", "2i", 0.0845, 0.8291, 0.35], ["O", "2i", 0.1161, 0.5101, 0.2172], ["O", "2i", 0.2061, 0.74, 0.7912], ["O", "2i", 0.2645, 0.0526, 0.8917], ["O", "2i", 0.3777, 0.5842, 0.3492], ["O", "2i", 0.4159, 0.739, 0.0096], ["O", "2i", 0.4183, 0.1437, 0.3639]], "relaxed_in": "r²SCAN", "starting_structure": "a measured one from the Crystallography Open Database", "slab": {"atoms": 66, "thickness_A": 20.3, "surface_cell": {"a": 6.75, "b": 6.86, "gamma": 117.0}}}, "values": {"surface_energy_J_per_m2": 0.26, "ionisation_energy_eV": 8.04, "electron_affinity_eV": 1.89, "ionisation_energy_hse06_eV": 8.95, "electron_affinity_hse06_eV": 1.56, "gap_at_face_eV": 5.85, "filled_surface_states_above_valence_top_eV": 0.3, "tensile_surface_stress_averaged_over_directions_N_per_m": 0.3, "outer_atoms_move_out_from_slab_middle_A": {"O": -0.16}}, "ground_state": {"method": "r²SCAN", "program": "dft", "energy_above_hull_meV_per_atom": 0, "magnetic_order": "none"}, "notes_on_the_results": {"notes": ["The gap is wider than any in our tests, so the band edges may be off by more than in those."]}, "run_times": {"this_property": ["The learned potential PET-OMat, first guess at the structure, which DFT may not use (22 atoms): 19 s on 4 vCPUs (AMD EPYC).", "The learned potential PET-OMat, screening and relaxations of candidate slabs, 3 runs (at most 128 atoms): from 2.6 min (1 face) to 13 min (14 faces) on 16 vCPUs, summing to 19 min.", "r²SCAN relaxation in a fixed cell, 7 runs (9 k-points, cell with vacuum): from 17 s (44 atoms, 6 steps) to 39 s (66 atoms, 9 steps) on 16 vCPUs, summing to 3.4 min.", "r²SCAN relaxation in a fixed cell (44 atoms, 9 k-points, cell with vacuum, 6 steps): 97 s on 4 vCPUs (Intel Xeon 6975P-C).", "r²SCAN single point, 7 runs (9 k-points, cell with vacuum): from 11 s (44 atoms) to 17 s (66 atoms) on 16 vCPUs (AMD EPYC), summing to 96 s.", "r²SCAN single point, 8 runs: from 8 s (22 atoms, 36 k-points) to 54 s (44 atoms, 4 k-points, cell with vacuum) on 4 vCPUs, summing to 3.7 min.", "r²SCAN single point with band energies, 4 runs (66 atoms, 9 k-points, bands at 20 k-points, cell with vacuum): 37 to 49 s each on 16 vCPUs, summing to 2.9 min.", "r²SCAN single point with band energies (22 atoms, 3×3×3 k-mesh, bands at 1 k-point): 25 s on 4 vCPUs (Intel Xeon).", "HSE06 single point with band energies (22 atoms, 3×3×3 k-mesh, bands at 1 k-point): 13 s on 16 vCPUs (AMD EPYC).", "HSE06 single point, 4 runs (44 atoms, 4 k-points, cell with vacuum): 23 to 29 s each on 16 vCPUs (AMD EPYC), summing to 1.7 min.", "Together these used 8.1 vCPU-hours.", "These runs were for 4 cuts of its faces together."]}}